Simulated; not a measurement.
{"formula": "NaBi3O4Cl2", "space_group": "Amm2", "property": "electric field gradients and quadrupole couplings", "method": {"name": "r²SCAN", "program": "dft", "known_error": "In our tests on 74 crystals, 83 quadrupole couplings of various elements lay typically 10% from the measured ones, and within 25% four times in five, though small ones can be far off."}, "notes": ["The gradients are for atoms at rest. Vzz is the tensor's principal value of largest size. A coupling is the size of eQVzz/h, for the isotope's tabulated quadrupole moment Q (Stone, IAEA, INDC(NDS)-0833, 2021, and for Bi arXiv:2503.19488). A site's number counts its element's sites in the structure's order. The gradients are calculated with harder PAW data than usual, which can change the gradients at elements other than Bi by about a tenth.", "Spin–orbit coupling is left out, which can move the gradients at and beside Bi. In our tests it moved some heavy elements' by next to nothing, and Bi's in Bi₂Se₃ by over half.", "The remaining notes are on the crystal's structure and ground state.", "With spin–orbit coupling a gap in r²SCAN is usually too narrow, so it needn't be nearer the real one than the gap without."], "values": {"sites": {"Na": {"Vzz_1e21_V_per_m2": 0.79, "asymmetry": 0.09, "isotope": "23Na", "quadrupole_coupling_size_MHz": 1.98, "highest_NQR_line_MHz": 0.993}, "Bi1": {"Vzz_1e21_V_per_m2": -25.7, "asymmetry": 0.45, "Vzz_axis": "along c", "isotope": "209Bi", "quadrupole_coupling_size_MHz": 262, "highest_NQR_line_MHz": 43.0}, "Bi2": {"Vzz_1e21_V_per_m2": -42.7, "asymmetry": 0.01, "Vzz_axis": "along c", "isotope": "209Bi", "quadrupole_coupling_size_MHz": 436, "highest_NQR_line_MHz": 72.6}, "Bi3": {"Vzz_1e21_V_per_m2": -24.5, "asymmetry": 0.49, "Vzz_axis": "along c", "isotope": "209Bi", "quadrupole_coupling_size_MHz": 250, "highest_NQR_line_MHz": 40.8}, "O": {"Vzz_1e21_V_per_m2": -6.98, "asymmetry": 0.21, "isotope": "17O", "quadrupole_coupling_size_MHz": 4.32, "highest_NQR_line_MHz": 1.29}, "Cl1": {"Vzz_1e21_V_per_m2": -0.42, "asymmetry": 0.17, "isotope": "35Cl", "quadrupole_coupling_size_MHz": 0.828, "highest_NQR_line_MHz": 0.416}, "Cl2": {"Vzz_1e21_V_per_m2": 0.49, "asymmetry": 0.27, "isotope": "35Cl", "quadrupole_coupling_size_MHz": 0.972, "highest_NQR_line_MHz": 0.492}}}, "structure": {"cell": {"a": 5.503, "b": 5.513, "c": 12.218}, "sites": [["Na", "2a", 0, 0, 0], ["Bi", "2a", 0, 0, 0.3071], ["Bi", "2b", 0.5, 0, 0.492], ["Bi", "2b", 0.5, 0, 0.808], ["O", "8f", 0.2572, 0.2419, 0.3969], ["Cl", "2a", 0, 0, 0.6522], ["Cl", "2b", 0.5, 0, 0.1423]], "relaxed_in": "r²SCAN", "starting_structure": "a calculated one from the Materials Project"}, "ground_state": {"method": "r²SCAN", "program": "dft", "energy_above_hull_meV_per_atom": 0, "magnetic_order": "none"}, "notes_on_the_results": {"notes": ["By Löwdin's projections, Bi1's p orbital along the axis of Vzz holds 0.67 electrons, and the two across it 0.53 each on average; Bi2's p orbital along the axis of Vzz holds 0.71 electrons, and the two across it 0.52 each on average; Bi3's p orbital along the axis of Vzz holds 0.66 electrons, and the two across it 0.53 each on average. These counts move charge from anions to cations, so they compare only between sites with like neighbours, and to about 0.03 electron. In our tests an imbalance of under 0.2 electron followed the gradient poorly.", "The remaining notes are on the crystal's structure and ground state.", "Without spin–orbit coupling, a wide gap in r²SCAN of an oxide of Bi is typically within about 10% of the measured edge of absorption."]}, "run_times": {"this_property": ["r²SCAN single point with electric field gradients (10 atoms, 200 k-points, 800 eV cutoff): 44 s on 4 vCPUs (Intel Xeon).", "r²SCAN single point (10 atoms, 200 k-points): 22 s on 4 vCPUs (Intel Xeon).", "Together these used 4.4 vCPU-minutes."]}}